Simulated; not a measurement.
{"formula": "Ag2Zn3F8", "space_group": "C2/m", "property": "point defect", "of": {"defect": "Ag on Zn's site", "site": ["Zn", "4h", 0, 0.2585, 0.5]}, "method": {"name": "r²SCAN supercell at one k-point, searched from several starting structures in PBEsol, corrected for its size, and set against HSE06's band edges", "program": "VASP 6.6.1, with our DFT code for the band edges and the permittivity, and pydefect 0.10.1 for the correction"}, "notes": ["Charges from +1 to −3 were calculated, in a supercell of 78 atoms whose images lie 10.6 Å apart. There, at one mean-value k-point, away from Γ, VASP relaxed 20 defect structures with PBEsol, and then, with r²SCAN, the best at each charge that the defect held. A relaxation stops, often at its first step in the second functional, once it is predicted to gain under 4 meV more in the first or 8 meV in the second, and that gain is counted. One that runs out of steps may have up to 50 meV left. The size correction (after Kumagai and Oba) uses a static permittivity of 6.9 to 8.3 by axis.", "The remaining notes are on the crystal's structure and ground state.", "r²SCAN puts Cu's and Ag's filled d levels too high, so such a compound's gap is typically 1 to 2 eV too narrow, and can close."], "caution": "Some of these results are doubtful; see the notes after them.", "structure": {"cell": {"a": 10.942, "b": 6.244, "c": 5.277, "beta": 92.03}, "sites": [["Ag", "4i", 0.2786, 0, 0.9839], ["Zn", "2a", 0, 0, 0], ["Zn", "4h", 0, 0.2585, 0.5], ["F", "4i", 0.0974, 0, 0.6749], ["F", "4i", 0.3969, 0, 0.3633], ["F", "8j", 0.0988, 0.223, 0.1886]], "relaxed_in": "r²SCAN", "starting_structure": "a calculated one from the Alexandria database"}, "values": {"host_band_gap_eV": 3.6, "stable_charges": [1, 0, -1], "transition_levels": [{"charges": "+1/0", "above_valence_band_eV": 0.91, "below_conduction_band_eV": 2.68}, {"charges": "0/-1", "above_valence_band_eV": 1.71, "below_conduction_band_eV": 1.89}], "formation_energy_with_fermi_level_at_valence_band_top_eV": {"+1": -0.82, "0": 0.09, "-1": 1.8}, "formation_energy_with_fermi_level_in_mid_gap_eV": 0.0, "growth_for_these_energies": {"favours_the_defect": "most", "chemical_potentials_from_elements_at_0_K_eV": {"Ag": -0.75, "Zn": -4.54}, "in_equilibrium_with": ["the phases into which the crystal would decompose, in its place", "solid ZnF₂ from the Materials Project", "solid AgF₂ from the Materials Project"]}, "opposite_growth": {"chemical_potentials_from_elements_at_0_K_eV": {"Ag": -0.17, "Zn": -3.38}, "in_equilibrium_with": ["the phases into which the crystal would decompose, in its place", "solid ZnF₂ from the Materials Project", "solid AgZnF₃ (structure by analogy)", "solid Ag₂F from the Materials Project"], "adds_to_formation_energy_eV": 0.58}, "unpaired_electrons": {"+1": 2, "0": 1, "-1": 0}, "capture_of_a_carrier": {"charge_before": 0, "captures": "electron", "zero_phonon_line_eV": 1.89, "relaxation_energy_eV": 0.93, "mean_phonon_energy_meV": 40, "huang_rhys_factor": 23.0, "classical_barrier_to_nonradiative_capture_eV": 0.25, "emission_peak_if_radiative_eV": 0.96, "emission_width_at_300_K_eV": 0.56}}, "ground_state": {"method": "r²SCAN", "program": "our DFT code", "energy_above_hull_meV_per_atom": 57, "magnetic_order": "none"}, "notes_on_the_results": {"notes": ["Aligned by the mean electrostatic potential, HSE06's valence-band top lies 1.08 eV below r²SCAN's, and its conduction-band bottom 0.55 eV above r²SCAN's, whose gap is 1.97 eV with the supercell's settings. Unless it is said below, a deep level stays put while those edges move, so its depth changes by that edge's shift.", "At a charge of −1, it has 6 F at 2.37 to 2.53 Å, where Zn had 6 F at 2.00 to 2.13 Å. At a charge of 0, with one unpaired electron and 40% of the atoms' spin on one Ag, it has 6 F at 2.17 to 2.49 Å, where Zn had 6 F at 2.00 to 2.13 Å. At a charge of +1, with two unpaired electrons, it has 6 F at 2.17 to 2.32 Å, where Zn had 6 F at 2.00 to 2.13 Å.", "These energies put the crystal 57 meV per atom above its competing phases of other formulas, so it is taken as level with them, which narrows the chemical potentials' range or fixes them.", "At a charge of 0 the defect can capture an electron from the conduction-band bottom, which frees 1.89 eV. The atoms then move, by 3.3 amu^½ Å in mass-weighted distance, and give 0.93 eV to phonons, so the emission peaks at 0.96 eV. Of that relaxation, 0.42 eV is the correction for the cell's size, mostly for the ions' polarisation beyond it. The motion and its forces are only those within the cell. By the forces that set off that motion, the phonons' mean energy is 40 meV, and so the Huang–Rhys factor is 23. That makes the band 0.46 eV wide at half its height in the cold, and 0.56 eV at 300 K. The two states' parabolas cross 0.25 eV up, which is the classical barrier to capture without light. Any error in HSE06's gap passes into these energies. Stiff modes rule the phonons' mean energy, so the Huang–Rhys factor is a lower bound. In our tests in GaN, this method's emission peaks were 0.15 to 0.9 eV too low.", "It didn't settle on every site, so a lower one may have been missed. Where Ag has a partly filled d or f shell, its levels are less sure, since r²SCAN misplaces such a shell.", "F₂ is taken as no richer than at 1000 K and 1 bar, and all else is at 0 K. With the Fermi level less than 0.82 eV above the valence-band top, or less than 1.80 eV below the conduction-band bottom, its energy is below zero, so it would form until it had pushed the Fermi level back. No growth is in equilibrium with so unstable a crystal. Its own atoms' chemical potentials are on average 0.06 eV higher than those that are used, and one element's may be many times that, which would shift the formation energies, but not the levels.", "The level (+1/0) lies inside r²SCAN's own valence band, and would leave the gap if it moved with that edge to HSE06's. By this method, the last hole at a charge of +1 is bound hardly more deeply, if at all, than one that traps itself in the perfect crystal, which gains 1.35 eV with its self-interaction avoided. So it may belong or pass to the host, and that charge may not be stable. Each charge's spin was chosen at a k-point that splits degenerate levels, and in PBEsol unless another came close there, so a higher one may be the true one. Only the nearest neighbours are listed, so longer bonds may be left out. HSE06 often makes so wide a gap too narrow, by a few tenths of an eV or, in the widest, by over 2 eV, so levels may lie further from one edge or both than is given, and one just inside the true gap may be missed. The edges' error also passes into the formation energies of charged states, and of those with a shallow or localised carrier."], "on_the_method": {"known_error": "This sort of defect wasn't checked systematically, but donors' levels deeper than 0.1 eV were 0.4 eV from measured ones on average, and anion vacancies' 0.6 eV; formation energies were 0.5 eV off for Schottky and Frenkel pairs, nearly all in halides, and a like calculation of neutral oxygen vacancies was 0.8 eV off."}}, "run_times": {"this_property": ["Our DFT code, r²SCAN single point (13 atoms, 50 k-points): 7 s on 4 vCPUs (Intel Xeon).", "Our DFT code, HSE06 single point (13 atoms, 50 k-points): 31 s on 16 vCPUs (AMD EPYC).", "Our DFT code, r²SCAN single point with band energies (13 atoms, 135 k-points, bands at 4 k-points): 11 s on 4 vCPUs (Intel Xeon).", "Our DFT code, r²SCAN DFPT Γ-point phonons, permittivity and Born charges with their ground state (13 atoms, 90 k-points, further k-points of its own for the field's response): 63 s on 16 vCPUs (Intel Xeon).", "pydefect, finite-size charge corrections, 19 runs: 2 to 3 s each on 4 vCPUs, summing to 44 s.", "Its runs, timed or not, include those on the perfect crystal, and any on an element, but not those behind its hull of competing phases."]}}